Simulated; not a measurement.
{"material": "amorphous Fe₆₅P₁₈Sc₁₁C₆", "nominal_atomic_percent": {"C": 6.0, "Fe": 65.0, "P": 18.0, "Sc": 11.0}, "how_its_cells_were_made": "The learned potential PET-OMat-S 1.0 cooled 4 melts of about 100 atoms (starting temperature 2500 to 2700 K) at 69 to 75 K/ps, with its pressure corrected to DFT's, to 45% of their starting temperature, and then to 300 K in a few ps. VASP, in r²SCAN at one k-point, with collinear spin from a ferromagnetic start, then relaxed each glass's atoms and volume at 0 K. So fast a quench leaves more disorder than a real glass has, and the composition may really crystallise or unmix.", "cell": "Number 3 of 4. One cell's values scatter about the glass's.", "atoms_in_the_cell": {"C": 6, "Fe": 63, "P": 17, "Sc": 11}, "structure": {"method": "A learned potential's quench, relaxed in r²SCAN by VASP.", "cubic_cell_side_angstrom": 10.691, "positions_angstrom": {"C": [[0.71, 2.34, 2.71], [10.06, 9.02, 2.38], [9.86, 6.13, 7.79], [9.44, 8.28, 5.53], [1.29, 10.49, 4.62], [1.87, 1.09, 7.83]], "Fe": [[1.37, 1.4, 5.96], [5.69, 1.74, 0.89], [8.76, 1.33, 9.99], [10.39, 4.37, 7.13], [8.24, 0.2, 7.77], [4.41, 9.34, 2.85], [9.94, 8.04, 7.34], [6.19, 0.48, 2.82], [9.81, 10.27, 6.1], [5.35, 8.08, 9.63], [5.97, 9.71, 7.79], [3.88, 6.81, 4.08], [9.79, 2.22, 6.19], [10.64, 1.26, 4.07], [5.09, 7.54, 1.47], [0.83, 6.06, 0.57], [5.23, 5.1, 5.53], [2.63, 4.68, 9.95], [3.98, 6.1, 8.2], [6.02, 0.61, 5.95], [1.48, 3.79, 1.62], [4.01, 3.55, 1.51], [2.89, 7.26, 10.3], [4.04, 3.66, 8.11], [2.53, 2.35, 3.21], [8.79, 10.56, 3.27], [7.71, 9.64, 10.08], [4.94, 5.63, 10.53], [3.73, 0.92, 7.38], [2.34, 8.72, 4.26], [7.54, 9.0, 5.98], [7.76, 8.02, 8.39], [5.62, 10.06, 0.48], [9.46, 10.16, 0.97], [9.9, 7.11, 9.59], [4.44, 9.08, 5.81], [8.78, 7.74, 3.74], [6.25, 7.35, 4.28], [0.02, 1.31, 8.24], [9.87, 1.96, 1.67], [10.63, 9.2, 4.23], [5.58, 7.35, 6.82], [8.41, 5.14, 8.76], [7.16, 9.0, 2.09], [0.65, 8.69, 0.44], [8.3, 2.44, 3.63], [9.98, 9.76, 9.06], [1.74, 3.16, 7.78], [3.51, 8.56, 8.17], [1.21, 6.02, 8.31], [9.2, 7.56, 1.26], [7.51, 3.06, 6.12], [7.3, 4.91, 4.0], [1.95, 10.32, 9.29], [3.28, 4.46, 3.79], [7.19, 6.84, 10.68], [3.1, 5.84, 1.63], [3.31, 9.57, 0.43], [2.53, 5.03, 6.41], [5.32, 5.37, 2.67], [3.26, 2.94, 5.64], [0.98, 3.65, 4.85], [0.64, 7.54, 2.66]], "P": [[8.14, 0.87, 5.32], [0.29, 0.76, 10.53], [6.32, 6.08, 8.57], [2.99, 7.31, 6.25], [7.78, 1.03, 1.36], [4.99, 3.4, 10.18], [7.31, 6.57, 2.33], [9.1, 5.5, 0.2], [9.3, 4.22, 5.04], [1.13, 8.24, 8.92], [5.31, 2.7, 6.5], [2.72, 8.08, 1.98], [6.07, 9.65, 4.35], [8.66, 2.87, 8.27], [4.35, 10.44, 9.27], [3.94, 0.93, 2.05], [1.39, 5.47, 3.19]], "Sc": [[9.71, 4.89, 2.59], [3.55, 0.45, 4.63], [2.82, 1.84, 10.23], [6.21, 1.69, 8.77], [1.59, 9.6, 6.72], [7.23, 3.81, 0.97], [8.09, 6.24, 6.25], [0.45, 6.61, 5.35], [10.63, 3.59, 9.99], [5.52, 2.82, 3.78], [1.38, 10.62, 2.24]]}}, "density": {"method": "The volume that VASP's r²SCAN gave after the learned potential's quench.", "known_error": "Against 31 measured amorphous metals it was 3% high on average, and its root-mean-square error in a change was 9%.", "g_per_cm3": 6.27}}